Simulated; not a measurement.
{"formula": "La2MnNi3P4", "space_group": "P-4m2", "property": "magnetocrystalline anisotropy and orbital moments", "method": {"name": "r²SCAN with spin–orbit coupling, in the projected form, by second variation, summed by tetrahedra", "program": "dft", "known_error": "On 20 ferromagnetic metals in our tests, given their measured structures and orders, it had the measured easy direction for 16 and the anisotropy constant within a factor of two for 10, but another order can reverse its sign. r²SCAN has no unique form for spins that can tilt. On 60 random magnets with small cells, in the DFT code but with smearing, older PAW data and coarser k-meshes, the spin–orbit part in its multicollinear form, which we trust less, differed from the projected form's by a median of 21%, and had the other sign for 6. In the projected form, second variation came within 10% of self-consistent runs for 56 of the 58 of those that had both."}, "notes": ["In the calculated order, spins are opposed in all of the Mn–Mn pairs at 4.12 Å and in none at 5.82 Å. The real crystal's pattern can be another.", "The anisotropy is for 0 K, and includes the dipolar energy. We haven't tested the orbital moments against measurements.", "The remaining notes are on the crystal's structure and ground state.", "r²SCAN can give a metal moments that are too large, or that the real one lacks, and can choose the wrong order."], "values": {"anisotropy_constant_MJ_per_m3": -0.27, "anisotropy_energy_meV_per_magnetic_atom": -0.27, "easy_plane_at_right_angles_to": "c", "direction_is_clear_of_the_k_point_error": true, "orbital_moments_μB": {"spins along c": {"Mn": 0.006}, "spins along a": {"Mn": 0.017}}}, "structure": {"cell": {"a": 4.119, "c": 9.434}, "sites": [["La", "2g", 0, 0.5, 0.26], ["Mn", "1a", 0, 0, 0], ["Ni", "1b", 0.5, 0.5, 0], ["Ni", "2g", 0, 0.5, 0.6042], ["P", "1c", 0.5, 0.5, 0.5], ["P", "1d", 0, 0, 0.5], ["P", "2g", 0, 0.5, 0.864]], "relaxed_in": "r²SCAN", "starting_structure": "a calculated one from the Alexandria database"}, "ground_state": {"method": "r²SCAN", "program": "dft", "energy_above_hull_meV_per_atom": 38, "magnetic_order": "antiferromagnetic"}, "notes_on_the_results": {"notes": ["Spin–orbit coupling is added to the collinear state by second variation. In r²SCAN the spin moments within atomic spheres are Mn ±3.49 μB.", "The spins lie in the plane at right angles to c. Along c they cost 0.272 meV per magnetic atom more, so K = −0.272 MJ/m³, to within about 0.016 from the k-points and how they are summed.", "In meV per magnetic atom, the energy along a less that along c is made of −0.273 from spin–orbit coupling in second variation with smearing, −0.018 from removing the smearing and +0.018 from the dipolar fields between the atoms (without a sample's shape). Half the change in each element's spin–orbit energy is La −0.078, Mn −0.187, Ni −0.031, P +0.019. That splits what two elements cause together equally between them, and would add up to the first part if second order were exact.", "Orbital moments are means over a site's atoms, projected on orthogonalised (Löwdin) atomic orbitals, in second variation, and positive where parallel to the atom's spin.", "The dipolar part is summed over the spin density of the run without spin–orbit coupling. It leaves out each atom's field on itself, taking an atom to be all the points that lie nearest to it. With touching spheres as the atoms, it would be +0.020 meV per magnetic atom, in place of +0.018.", "In its projected form, r²SCAN sees the spin density only along the direction that is being tested, so a tilt of the spins away from that direction has no exchange field.", "The finest k-mesh has 1,176 points. The directions' energies are summed on it by tetrahedra, which have no smearing but converge more slowly with the k-mesh. The density, the spin and orbital moments and the elements' shares have a Gaussian smearing of 0.1 eV. The PAW data and the cutoff, of 528 eV, are the defaults of the DFT code."]}, "run_times": {"this_property": ["r²SCAN single point (20 atoms, 147 k-points, spin-polarised): 46 s on 8 vCPUs (Intel Xeon).", "NumPy and SciPy, dipolar sum over the spin density: 14 s on 8 vCPUs (Intel Xeon).", "r²SCAN single point with force-theorem magnetic anisotropy, continued from the converged state (20 atoms, 147 k-points, 1,176-point k-mesh for the non-self-consistent bands, spin-polarised): 8.6 min on 8 vCPUs (Intel Xeon).", "Together these used 76 vCPU-minutes."]}}